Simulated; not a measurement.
{"formula": "RbTcF6", "space_group": "R-3m", "property": "effective masses", "method": {"name": "r²SCAN without spin–orbit coupling or phonons, as the bare bands' conductivity masses, averaged over each edge's carriers at 300 K", "program": "The DFT code and BoltzTraP2 26.3.1"}, "notes": ["A carrier's mass is the harmonic mean over directions.", "The distance to the next band is the least at one k-point, among the states within 0.1 eV of the edge.", "The masses are averaged over magnetic domains.", "A density-of-states mass is that of one band with both spins which would hold as many carriers.", "The moments are held in their order, which a real crystal may have lost at 300 K. Another order, even of nearly the same energy, can halve or double a heavy mass.", "Values are capped at 50 mₑ. A heavier mass is only rough, and the interpolation's noise can make it far too light.", "Coordinates of k are in the reciprocal axes of the conventional cell.", "The remaining notes are on the crystal's structure and ground state.", "r²SCAN can choose the wrong magnetic order, or give one to a crystal that really has none."], "caution": "Some of these results are doubtful; see the notes after them.", "values": {"electron_mass_mₑ": "over 50", "electron_masses_by_direction_mₑ": {"in the ab plane": 47, "along c": "over 50"}, "electron_density_of_states_mass_mₑ": 15, "effective_density_of_conduction_states_at_300_K_per_cm3": 1.4e+21, "conduction_bottom_at": "zone-boundary point k = (0.5, 0.5, 0)", "distance_to_the_next_conduction_band_of_its_spin_eV": 4.0, "distance_to_the_conduction_bottom_of_the_other_spin_eV": 0.9, "hole_mass_mₑ": 11, "hole_masses_by_direction_mₑ": {"in the ab plane": 9.7, "along c": 14}, "hole_density_of_states_mass_mₑ": 5.8, "effective_density_of_valence_states_at_300_K_per_cm3": 3.5e+20, "valence_top_at": "zone-boundary point k = (0.5, 0.5, 0)", "distance_to_the_next_valence_band_of_its_spin_eV": 0.05, "distance_to_the_valence_top_of_the_other_spin_eV": 2.42}, "structure": {"cell": {"a": 7.72, "c": 7.607}, "sites": [["Rb", "3a", 0, 0, 0], ["Tc", "3b", 0, 0, 0.5], ["F", "18h", 0.1136, 0.8864, 0.6451]], "relaxed_in": "r²SCAN", "starting_structure": "a calculated one from the Alexandria database"}, "ground_state": {"method": "r²SCAN", "program": "dft", "energy_above_hull_meV_per_atom": 0, "magnetic_order": "ferromagnetic", "kind_of_order_is_decided_in_this_method": false}, "notes_on_the_results": {"notes": ["Electrons, whose edge lies at the zone-boundary point k = (0.5, 0.5, 0): 46.6 mₑ in the ab plane and 61 along c, with a harmonic mean of 51. Their density-of-states mass, that of one band with both spins which would hold as many carriers as all their valleys do, is 14.8 mₑ. At the edge's own wavevector, the next band of its spin lies 4.27 eV higher. Among the states within 0.1 eV of the edge, that vertical distance falls to about 4.00 eV. The other spin's edge lies about 0.90 eV higher.", "The gap of these bands, 0.34 eV, is well under HSE06's, 2.00, so their edges may be other states than the real ones, or have other shapes.", "The remaining notes are on the crystal's structure and ground state.", "The magnetic order is undecided, since the lowest states are too close to rank with confidence.", "A distortion to a lower symmetry strains the crystal by up to 2.4% and shifts atoms by up to 0.03 Å, which is averaged out in the structure that is given.", "Without a U, the gap in r²SCAN of a compound with moments on an open d shell can be several times too narrow."], "on_the_method": {"known_error": "We have no test on magnets or on bands as narrow as its electrons' and holes', whose masses depend strongly on the functional, and whose real carriers often hop as small polarons."}}, "run_times": {"this_property": ["r²SCAN single point with band energies, 4 runs (8 atoms, 324 k-points, spin-polarised): from 15 s (bands at 125 k-points) to 46 s (bands at 320 k-points) on 16 vCPUs (Intel Xeon), summing to 1.8 min.", "BoltzTraP2, band interpolation and Boltzmann transport (8 atoms, 3 bands, 214 irreducible k-points): 3 s on 4 vCPUs (Intel Xeon).", "Together these used 30 vCPU-minutes."]}}